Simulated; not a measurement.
{"formula": "MnH2CPO6", "space_group": "C2/m", "property": "Bader charges", "method": {"name": "r²SCAN+U (U = 1.7 eV on Mn), with Bader's analysis of the density", "program": "our DFT code", "known_error": "In our tests on over 100 crystals, our DFT code's and VASP's mean charges of an element differed by 0.01 e in the median, and by about 0.3 e at most, in perchlorates, where our DFT code's match a calculation with all the electrons."}, "notes": ["Sites are numbered by element in the order of the structure's list, and are given only where an element's atoms differ by 0.05 e or more.", "A Bader charge is not an oxidation state: in a salt it's usually smaller, and in an alloy it also counts how the atoms share the space.", "Our own script averages the atoms' charges, and gives any maximum of the density on a bond between two like atoms of a non-metal or metalloid to those atoms.", "The remaining notes are on the crystal's structure and ground state.", "In our tests on oxides of divalent Mn or Ni, the gap in r²SCAN with a U was mostly too narrow, by up to 1.8 eV.", "r²SCAN+U can choose the wrong magnetic order, or give one to a crystal that really has none."], "structure": {"cell": {"a": 5.999, "b": 15.053, "c": 5.517, "beta": 111.87}, "sites": [["Mn", "4g", 0, 0.1922, 0], ["H", "8j", 0.2213, 0.4049, 0.3228], ["C", "4i", 0.103, 0, 0.9478], ["P", "4h", 0, 0.329, 0.5], ["O", "8j", 0.1114, 0.2758, 0.7503], ["O", "8j", 0.1787, 0.0744, 0.9106], ["O", "8j", 0.2084, 0.39, 0.4926]], "relaxed_in": "r²SCAN+U (U = 1.7 eV on Mn)", "starting_structure": "a measured one from the Crystallography Open Database"}, "values": {"mean_charges_e": {"Mn": 1.62, "H": 0.67, "C": 1.76, "P": 3.89, "O": -1.44}, "charges_of_unlike_sites_e": {"O1": -1.56, "O2": -1.27, "O3": -1.48}, "mean_basin_volumes_Å3": {"Mn": 10.3, "H": 1.5, "C": 4.9, "P": 2.8, "O": 15.7}}, "ground_state": {"method": "r²SCAN+U", "program": "our DFT code", "energy_above_hull_meV_per_atom": 25, "magnetic_order": "antiferromagnetic"}, "run_times": {"this_property": ["Our DFT code, r²SCAN+U single point with Bader charges (44 atoms, 96 k-points, spin-polarised): 92 s on 16 vCPUs (AMD EPYC)."]}}